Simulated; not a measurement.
{"formula": "Ti4Ta2Ge5", "space_group": "Ibam", "property": "optical response and colour of a metal", "method": {"name": "r²SCAN", "program": "dft", "known_error": "In our tests on 21 metals, its reflectance near 633 nm missed the measured one by 4 percentage points in the median, but by 19 to 28 in copper, TiN and AuAl₂, and in an earlier test by 38 in VN."}, "notes": ["The spectrum is that of independent particles, without local fields or spin–orbit coupling. The free electrons' damping isn't calculated, but taken as 0.1 eV. The transitions between bands are smeared by 0.1 eV, and their lifetimes, which would smooth peaks and dips, are left out.", "A reflectance is a flat surface's at normal incidence, and the colour is that of its mirror reflection in daylight. They and ε are means over polarisations. The film is free-standing and has that mean ε, and the sunlight is AM1.5G. The sphere is far smaller than the wavelength, and a value for a range is a mean over photon energy.", "The lowest plasmon is taken as the first energy at which ε₁ rises through zero with an ε₂ under 2, or under 5 if that zero is sharp. The strongest peak of energy loss can lie far higher. Over 8 eV ε₁ often grazes zero, so the plasmon can be many eV wide, and another zero could have counted. Its energy hasn't been tested against measurement."], "structure": {"cell": {"a": 7.945, "b": 16.988, "c": 5.298}, "sites": [["Ti", "8j", 0.1129, 0.143, 0], ["Ti", "8j", 0.2432, 0.4354, 0], ["Ta", "8g", 0, 0.31, 0.25], ["Ge", "4a", 0, 0, 0.25], ["Ge", "8j", 0.0993, 0.5647, 0], ["Ge", "8j", 0.1997, 0.7893, 0]], "relaxed_in": "r²SCAN", "starting_structure": "a calculated one from the Alexandria database"}, "values": {"unscreened_plasma_energy_of_free_electrons_eV": 1.68, "least_unscreened_plasma_energy_over_polarisations_eV": 1.32, "polarisation_of_plasmon_and_onset": "along c", "lowest_plasmon_eV": 19.15, "interband_onset_eV": null, "reflectance_percent": {"450 nm": 47, "550 nm": 52, "633 nm": 52, "650 nm": 52}, "permittivity_at_633_nm": {"ε1": 6.5, "ε2": 23}, "interband_ε2": {"0.5 eV": 64, "0.75 eV": 47, "1 eV": 35, "1.25 eV": 28, "1.5 eV": 24, "2 eV": 23, "3 eV": 14, "5 eV": 14}, "colour_CIELAB": {"L*": 77, "a*": -2, "b*": 5, "C*": 5}, "sunlight_absorbed_by_an_opaque_piece_percent": 46, "daylight_through_a_10_nm_film_percent": 21, "width_of_hyperbolic_range_eV": 0.0, "absorption_of_a_small_sphere_in_water_um2_per_um3": {"400 to 700 nm": 13, "700 to 1350 nm": 4.9}, "mean_interband_ε2_from_800_to_2500_nm": 38}, "ground_state": {"method": "r²SCAN", "program": "dft", "energy_above_hull_meV_per_atom": 46, "magnetic_order": "none"}, "notes_on_the_results": {"notes": ["The free electrons' plasma energy is 1.68 eV (1.8 along a, 1.3 along b and 1.9 along c). The plasmon is given for light polarised along c, where the crystal conducts best. That polarisation's ε₁ first rises through zero at 1.09 eV, but with an ε₂ of 26 that is too damped to count as a plasmon. The lowest zero that is sharp, or has little loss, is the plasmon at 19.15 eV.", "For light polarised along c, the ε₂ of the transitions between bands is already over 1 at 0.3 eV, the lowest energy that is looked at, so no onset is given. A clear window, in which it stays under 1 just above the plasmon, is looked for only where the plasmon lies under 5 eV.", "At 633 nm, depending on the polarisation, it reflects 51% along a, 51% along b and 54% along c, a contrast of 4 points by the unrounded values.", "The absorption of a small sphere of it in water has no strong, clear peak between 0.5 and 5 eV, but rises to 35 μm² per μm³ by 5 eV. The sphere's plasmon needs ε₁ near −3.5 and a small ε₂.", "From 0.3 eV, the lowest energy that is looked at, to 1.08 eV, ε₁ is negative for one polarisation and positive for another, and that is the widest of several such stretches. But to count as hyperbolic it has to be larger in size than ε₂ in both, and no such range is 0.05 eV wide. Within that stretch it comes nearest at 0.40 eV, where ε is 1.9 + 63i along a, 25 + 74i along b and −30 + 112i along c."]}, "run_times": {"this_property": ["r²SCAN single point with independent-particle optics (22 atoms, 200 k-points, 100-point k-mesh for the optics, 312 bands, k·p interpolation between the k-points): 1.9 min on 16 vCPUs (Intel Xeon)."]}}